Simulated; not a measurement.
{"formula": "Cs2TiI6", "space_group": "Fm-3m", "property": "spin–orbit splittings at the band edges", "method": {"name": "r²SCAN with spin–orbit coupling", "program": "dft", "known_error": "In our tests on 11 semiconductors with no atom heavier than tellurium, r²SCAN's split-off energies were typically 5% under the measured ones (in Carrier and Wei, arXiv:cond-mat/0403409), while its gaps are usually too narrow, and its spin splittings have had only one test against measurement (Sakano et al., arXiv:1205.3005)."}, "notes": ["The bands, and so the gap, were made self-consistent with spin–orbit coupling, with no atom moved.", "The crystal has an inversion, which with time reversal keeps every level twofold, so no band's spins are split.", "The remaining notes are on the crystal's structure and ground state.", "With spin–orbit coupling a gap in r²SCAN+rVV10 is usually too narrow, so it needn't be nearer the real one than the gap without."], "caution": "The crystal's structure or ground state is in some doubt; see the notes after the results.", "structure": {"cell": {"a": 11.42}, "sites": [["Cs", "8c", 0.25, 0.25, 0.25], ["Ti", "4a", 0, 0, 0], ["I", "24e", 0.2416, 0, 0]], "relaxed_in": "r²SCAN+rVV10", "starting_structure": "a calculated one from the Materials Project"}, "values": {"r²SCAN_gap_without_the_coupling_eV": 1.03, "r²SCAN_gap_with_the_coupling_eV": 0.89, "valence_top_at": "Γ", "conduction_bottom_at": "X", "valence_spin_splitting_meV": 0, "valence_spin_splitting_coefficient_α_eV_Å": 0, "conduction_spin_splitting_meV": 0, "conduction_spin_splitting_coefficient_α_eV_Å": 0}, "measured": ["Measured: optical gap 1.02 eV (powder, indirect optical onset)."], "ground_state": {"method": "r²SCAN+rVV10", "program": "dft", "energy_above_hull_meV_per_atom": 0, "magnetic_order": "none"}, "notes_on_the_results": {"notes": ["Without the coupling, the valence edge at Γ is a threefold level. With it, the second pair of levels there lies under 1 meV lower than the first, and the third 62 meV lower. The closest fit to one threefold level has a split-off energy of 62 meV. That doesn't count as a value, since without the coupling another level lies only 233 meV beyond it, and may be among those pairs.", "Without the coupling, the conduction edge isn't a threefold level that lies clear of the other bands, so it gets no split-off energy.", "The remaining notes are on the crystal's structure and ground state.", "At its size, the gap in r²SCAN+rVV10 is typically 20 to 40% too narrow, by our tests, and can be under half the real one."]}, "run_times": {"this_property": ["r²SCAN single point, 2 runs (9 atoms): 6 s (3×3×3 k-mesh) and 15 s (5×5×5 k-mesh) on 4 vCPUs (Intel Xeon).", "r²SCAN single point with band energies, 2 runs (9 atoms, 3×3×3 k-mesh): 12 s (bands at 11 k-points) and 14 s (bands at 22 k-points) on 4 vCPUs (Intel Xeon).", "r²SCAN+SOC single point with band energies (9 atoms, 3×3×3 k-mesh, with a search for the band edges over many further k-points): 15 s on 16 vCPUs (Intel Xeon).", "Together these used 7.1 vCPU-minutes."]}}